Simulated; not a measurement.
{"formula": "Ba2CrPaS6", "space_group": "P2_1/c", "property": "band gap", "method": {"name": "HSE06, without phonons or spin–orbit coupling, but for the values that name the coupling", "program": "dft", "known_error": "In our tests on 44 magnetic insulators of 3d metals, HSE06 missed the measured gap, mostly an edge of absorption, by 0.7 eV on average, and was usually too wide."}, "notes": ["HSE06 can open a false gap in a magnetic chalcogenide, pnictide or intermetallic compound of V, Cr, Fe, Co or Ni that is really a metal, or make a real gap far too wide: in one of our tests three times the measured one.", "That is with the moments along c, and is only an estimate, since a magnet's band edges may be other states in the two methods.", "Coordinates of k are in the reciprocal axes of the conventional cell.", "The remaining notes are on the crystal's structure and ground state.", "Few compounds of Pa have been made, so a missing competing phase is likelier than usual.", "r²SCAN can choose the wrong magnetic order, or give one to a crystal that really has none."], "structure": {"cell": {"a": 7.053, "b": 7.015, "c": 12.171, "beta": 125.25}, "sites": [["Ba", "4e", 0.2435, 0.0269, 0.7485], ["Cr", "2a", 0, 0, 0], ["Pa", "2d", 0.5, 0, 0.5], ["S", "4e", 0.1871, 0.2332, 0.4732], ["S", "4e", 0.2389, 0.714, 0.4731], ["S", "4e", 0.292, 0.0017, 0.2401]], "relaxed_in": "r²SCAN", "starting_structure": "a calculated one from the Alexandria database"}, "values": {"band_gap_eV": 2.21, "gap_type": "indirect", "valence_top_at": "zone-boundary point k = (0.5, 0.5, −0.5)", "conduction_bottom_at": "Γ", "least_direct_gap_eV": 2.25, "least_direct_gap_at": "Γ", "band_gap_with_spin_orbit_eV": 2.12}, "ground_state": {"method": "r²SCAN", "program": "dft", "energy_above_hull_meV_per_atom": 0, "band_gap_eV": 1.62, "band_gap_with_spin_orbit_eV": 1.54, "magnetic_order": "antiferromagnetic"}, "notes_on_the_results": {"notes": ["The gap with spin–orbit coupling is HSE06's, less the 0.09 eV that the coupling takes from the gap in r²SCAN on this structure."]}, "run_times": {"this_property": ["HSE06 single point with band energies (20 atoms, 18 k-points, bands at 6 k-points, spin-polarised): 13 min on 16 vCPUs (AMD EPYC)."]}}